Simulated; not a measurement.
{"formula": "RbInThCl6", "space_group": "P-31c", "property": "spin–orbit splittings at the band edges", "method": {"name": "r²SCAN with spin–orbit coupling", "program": "dft", "known_error": "In our tests on 11 semiconductors with no atom heavier than tellurium, r²SCAN's split-off energies were typically 5% under the measured ones (in Carrier and Wei, arXiv:cond-mat/0403409), while its gaps are usually too narrow, and its spin splittings have had only one test against measurement (Sakano et al., arXiv:1205.3005)."}, "notes": ["The bands, and so the gap, were made self-consistent with spin–orbit coupling, with no atom moved.", "The crystal has an inversion, which with time reversal keeps every level twofold, so no band's spins are split.", "The remaining notes are on the crystal's structure and ground state.", "The gap of a halide in r²SCAN+rVV10 is typically 25 to 35% too narrow, by our tests."], "values": {"r²SCAN_gap_without_the_coupling_eV": 3.57, "r²SCAN_gap_with_the_coupling_eV": 3.55, "valence_top_at": "Γ", "conduction_bottom_at": "Γ", "valence_spin_splitting_meV": 0, "valence_spin_splitting_coefficient_α_eV_Å": 0, "conduction_spin_splitting_meV": 0, "conduction_spin_splitting_coefficient_α_eV_Å": 0}, "structure": {"cell": {"a": 7.977, "c": 11.365}, "sites": [["Rb", "2c", "1/3", "2/3", 0.25], ["In", "2b", 0, 0, 0], ["Th", "2d", "2/3", "1/3", 0.25], ["Cl", "12i", 0.0555, 0.3833, 0.6185]], "relaxed_in": "r²SCAN+rVV10", "starting_structure": "a calculated one from the Alexandria database"}, "ground_state": {"method": "r²SCAN+rVV10", "program": "dft", "energy_above_hull_meV_per_atom": 86, "magnetic_order": "none"}, "notes_on_the_results": {"notes": ["Without the coupling, neither edge is a threefold level that lies clear of the other bands, so no split-off energy is given."]}, "run_times": {"this_property": ["r²SCAN single point, 2 runs (18 atoms): 18 s (18 k-points) and 32 s (81 k-points) on 4 vCPUs (Intel Xeon).", "r²SCAN single point with band energies (18 atoms, 18 k-points, bands at 32 k-points): 19 s on 16 vCPUs (Intel Xeon).", "r²SCAN single point with band energies (18 atoms, 18 k-points, bands at 3 k-points): 16 s on 4 vCPUs (Intel Xeon).", "r²SCAN+SOC single point with band energies (18 atoms, 18 k-points, with a search for the band edges over many further k-points): 22 s on 16 vCPUs (Intel Xeon).", "Together these used 15 vCPU-minutes."]}}